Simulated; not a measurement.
{"formula": "Ba4AuAsI2", "space_group": "P2/m", "property": "relaxed structure and formation energy", "method": {"name": "r²SCAN+rVV10", "program": "dft"}, "notes": ["A learned potential took the relaxation's first steps, and DFT finished it. No distortion of lower symmetry was looked for, except any that an order of spins or orbitals brings, so the crystal may be unstable against one.", "The values with spin–orbit coupling rest on a further run, with no atom moved and the spins started along c. All the others leave it out.", "In our tests the cohesive energies of 22 transition metals missed by 0.4 eV per atom on average, and a compound carries its elements' errors in proportion.", "A label such as Ba1 counts that element's sites, in the structure's order.", "The formation energy is relative to bcc Ba, fcc Au, grey As and solid I₂.", "Our list of phases has no other structure of this formula, so none was compared.", "Its two gaps alone don't show whether spin–orbit coupling has inverted the bands."], "caution": "Some of these results are doubtful; see the notes after them.", "structure": {"cell": {"a": 8.371, "b": 4.719, "c": 8.782, "beta": 108.45}, "sites": [["Ba", "2m", 0.2694, 0, 0.7874], ["Ba", "2n", 0.2348, 0.5, 0.2057], ["Au", "1a", 0, 0, 0], ["As", "1e", 0.5, 0.5, 0], ["I", "1f", 0, 0.5, 0.5], ["I", "1g", 0.5, 0, 0.5]], "relaxed_in": "r²SCAN+rVV10", "before_relaxation": {"source": "a calculated one from the Alexandria database", "space_group": "P2/m", "cell": {"a": 8.468, "b": 4.789, "c": 8.923, "beta": 107.32}, "sites": [["Ba", "2m", 0.27, 0, 0.7942], ["Ba", "2n", 0.2402, 0.5, 0.2091], ["Au", "1a", 0, 0, 0], ["As", "1e", 0.5, 0.5, 0], ["I", "1f", 0, 0.5, 0.5], ["I", "1g", 0.5, 0, 0.5]]}}, "values": {"formation_energy_eV_per_atom": -1.438, "energy_above_hull_meV_per_atom": 44, "cohesive_energy_eV_per_atom": 3.77, "band_gap_eV": 0.0, "states_at_fermi_level_per_eV_per_atom": 0.21, "unenhanced_sommerfeld_coefficient_mJ_per_K2_per_mol_of_atoms": 0.49, "density_g_per_cm3": 5.42, "volume_Å3_per_atom": 41.13, "magnetic_order": "antiferromagnetic", "kind_of_order_is_decided_in_this_method": true, "net_moment_μB_per_formula_unit": 0.0, "formation_energy_with_spin_orbit_eV_per_atom": -1.437, "band_gap_with_spin_orbit_eV": 0.08, "dimensions_of_bonding": 3, "is_polar": false, "nearest_neighbours_Å": {"Ba–Au": 3.23, "Ba–As": 3.24, "Ba–I": 3.63}, "neighbours": {"Ba1": "2 As at 3.24 Å, 1 Au at 3.35 Å and 3 I (1 at 3.63 and 2 at 3.66 Å)", "Ba2": "2 Au at 3.23 Å, 1 As at 3.28 Å and 3 I (2 at 3.68 and 1 at 3.71 Å)", "Au": "6 Ba (4 at 3.23 and 2 at 3.35 Å) [octahedron, angles 85 to 95°]", "As": "6 Ba (4 at 3.24 and 2 at 3.28 Å)", "I1": "6 Ba (4 at 3.66 and 2 at 3.71 Å)", "I2": "6 Ba (2 at 3.63 and 4 at 3.68 Å)"}, "lowest_mixture_of_other_formulas": [{"formula": "Ba2AsI", "space_group": "R-3m", "share_of_atoms": 0.5, "formation_energy_eV_per_atom": -1.756, "structure_is_by_analogy": true}, {"formula": "Ba2AuI", "space_group": "R-3m", "share_of_atoms": 0.5, "formation_energy_eV_per_atom": -1.208, "structure_is_from": "OQMD"}], "energy_above_that_mixture_meV_per_atom": 44}, "notes_on_the_results": {"notes": ["The hull is built from a list of measured and predicted phases of these elements, in the same method. Most of those were relaxed by a learned potential and then loosely by DFT, which in a few left the potential's cell as it was. Unlike the crystal, the competing phases and elements weren't searched for opposed orders of spins that no one atom holds, which could lower some of them.", "The states at the Fermi level are averaged over about 0.1 eV. Its bands overlap so little that this average may be what gives it most of them, so they and the Sommerfeld coefficient are only rough.", "Through its 2 As and 3 I, Ba1 shares edges with 8 Ba, and corners with 9 Ba (Ba–As/I–Ba 82 to 180°). Through its 1 As and 3 I, Ba2 shares edges with 5 Ba, and corners with 10 Ba (Ba–As/I–Ba 80 to 180°). That count leaves out Au.", "Each spin is spread over several atoms or lies between them. The spin density's absolute value adds up to 1.92 μB per formula unit, and the moments within atomic spheres, without their signs, to 0.51. The state that counts as parallel spins has a net moment of 1.83 μB per formula unit. DFT often gives a metal weak moments that the real one lacks, so this one's may not be real.", "It has no gap, as the valence and conduction bands overlap, by at least 0.03 eV."], "on_the_method": {"known_error": "On compounds with a large volume per atom in our tests, it missed measured formation enthalpies by 0.06 eV per atom and volumes by 1.7% on average. Its competing phases and elements may have used any of our builds. Put on one zero, their energies agreed within 0.13 meV per atom in nine of ten, but about one magnetic run in fifty ended in another state."}}, "run_times": {"relaxation_and_ground_state": ["The learned potential PET-MAD, first guess at the structure, which DFT may not use (8 atoms): 11 s on 4 vCPUs (Intel Xeon).", "r²SCAN+rVV10 single point, 2 runs (8 atoms): 16 s (96 k-points, light settings) and 26 s (32 k-points, spin-polarised) on 4 vCPUs (Intel Xeon).", "r²SCAN+rVV10 single point, 9 runs (spin-polarised, light settings): from 10 s (8 atoms, 96 k-points) to 22 s (16 atoms, 60 k-points) on 16 vCPUs (Intel Xeon), summing to 2.3 min.", "r²SCAN+rVV10 relaxation, 4 runs (8 atoms): from 19 s (120 k-points, spin-polarised, 7 steps) to 88 s (280 k-points, spin-polarised, 6 steps) on 16 vCPUs, summing to 2.9 min.", "r²SCAN+rVV10 single point, 36 runs (spin-polarised): from 13 s (8 atoms, 48 k-points, light settings) to 3.8 min (16 atoms, 144 k-points) on 4 vCPUs (Intel Xeon), summing to 41 min.", "r²SCAN+rVV10 single point, 2 runs (16 atoms, 336 k-points, spin-polarised): 4.0 to 5.3 min each on 16 vCPUs (Intel Xeon).", "r²SCAN+rVV10 relaxation (16 atoms, 144 k-points, spin-polarised, 3 steps): 2.0 min on 16 vCPUs (Intel Xeon).", "r²SCAN+rVV10 single point with band energies, 3 runs (16 atoms, 144 k-points, spin-polarised): from 92 s (bands at 30 k-points) to 3.2 min (bands at 132 k-points) on 16 vCPUs (Intel Xeon), summing to 7.8 min.", "r²SCAN+rVV10 single point with density of states (16 atoms, 32 k-points, 256-point k-mesh for the density of states, spin-polarised): 69 s on 16 vCPUs (Intel Xeon).", "r²SCAN+rVV10+SOC single point with density of states (16 atoms, 32 k-points, 256-point k-mesh for the density of states): 42 min on 16 vCPUs (Intel Xeon).", "r²SCAN+rVV10+SOC single point with band energies, 2 runs (16 atoms, 32 k-points): 8.5 min (bands at 12 k-points) and 2.9 h (with a search for the band edges over many further k-points) on 16 vCPUs (Intel Xeon).", "Together these used 69 vCPU-hours."]}}